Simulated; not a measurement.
{"formula": "NiRh5In6", "space_group": "P2/m", "property": "electric field gradients and quadrupole couplings", "method": {"name": "r²SCAN", "program": "our DFT code", "known_error": "In our tests on 74 crystals, 83 quadrupole couplings of various elements lay typically 10% from the measured ones, and within 25% four times in five, though small ones can be far off."}, "notes": ["The gradients are for atoms at rest. Vzz is the tensor's principal value of largest size. A coupling is the size of eQVzz/h, for the isotope's tabulated quadrupole moment Q (Stone, IAEA, INDC(NDS)-0833, 2021). A site's number counts its element's sites in the structure's order.", "Spin–orbit coupling is left out, which can move the gradients at and beside In. In our tests it moved some heavy elements' by next to nothing, and Bi's in Bi₂Se₃ by over half.", "The gradient at Ni is less sure than the known error says. In our repeats of gradients over 0.3 × 10²¹ V/m² that passed our other checks, our DFT code's and VASP's sizes differed by over a quarter at 17 of 48 sites of Ni and 12 of 44 of Ir, against 4% of all others."], "caution": "Some of these results are doubtful; see the notes after them.", "structure": {"cell": {"a": 4.592, "b": 6.2, "c": 7.067, "beta": 103.83}, "sites": [["Ni", "1a", 0, 0, 0], ["Rh", "1b", 0, 0.5, 0], ["Rh", "2m", 0.3233, 0, 0.668], ["Rh", "2n", 0.3282, 0.5, 0.6668], ["In", "2j", 0.5, 0.2473, 0], ["In", "4o", 0.1712, 0.249, 0.3312]], "relaxed_in": "r²SCAN", "starting_structure": "a calculated one from the Alexandria database"}, "values": {"sites": {"Ni": {"Vzz_1e21_V_per_m2": 0.49, "asymmetry": 0.13, "isotope": "61Ni", "quadrupole_coupling_size_MHz": 1.92, "highest_NQR_line_MHz": 0.964}, "Rh1": {"Vzz_1e21_V_per_m2": -2.18, "asymmetry": 0.21}, "Rh2": {"Vzz_1e21_V_per_m2": -1.59, "asymmetry": 0.68}, "Rh3": {"Vzz_1e21_V_per_m2": 1.54, "asymmetry": 0.33}, "In1": {"Vzz_1e21_V_per_m2": -4.36, "asymmetry": 0.33, "Vzz_axis": "at 37° to its shortest bond (to Rh)", "isotope": "115In", "quadrupole_coupling_size_MHz": 81.3, "highest_NQR_line_MHz": 13.4}, "In2": {"Vzz_1e21_V_per_m2": 2.89, "asymmetry": 0.93, "Vzz_axis": "at 82° to its shortest bond (to Rh)", "isotope": "115In", "quadrupole_coupling_size_MHz": 54.0, "highest_NQR_line_MHz": 8.34}}}, "ground_state": {"method": "r²SCAN", "program": "our DFT code", "energy_above_hull_meV_per_atom": 30, "magnetic_order": "none"}, "notes_on_the_results": {"notes": ["By Löwdin's projections, In1's p orbital along the axis of Vzz holds 0.75 electrons, and the two across it 0.71 each on average; In2's p orbital along the axis of Vzz holds 0.70 electrons, and the two across it 0.71 each on average. These counts move charge from anions to cations, so they compare only between sites with like neighbours, and to about 0.03 electron. In our tests an imbalance of under 0.2 electron followed the gradient poorly.", "At Ni, Rh1, Rh2 and Rh3, a coarser mesh of k-points may change the gradient by up to a quarter, or by 0.04 × 10²¹ V/m² where it is small.", "Where the asymmetry is near 1, Vzz's sign and axis say little."]}, "run_times": {"this_property": ["Our DFT code, r²SCAN single point with electric field gradients, 2 runs (12 atoms): 20 s (440 k-points) and 39 s (980 k-points) on 16 vCPUs (AMD EPYC).", "Our DFT code, r²SCAN single point (12 atoms, 440 k-points): 28 s on 16 vCPUs (AMD EPYC).", "Together these used 23 vCPU-minutes."]}}